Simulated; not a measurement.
{"formula": "Mg5Rh2Au", "space_group": "Pbam", "property": "Mössbauer parameters", "of": {"nucleus": "197Au"}, "method": {"name": "r²SCAN", "program": "dft", "known_error": "Those of linear gold(I) were 11 to 38% too small, and those of square-planar gold(III) up to 1.9 mm/s off, most of all where the measured one is near zero."}, "notes": ["Spin–orbit coupling is left out, which can move the gradients at and beside Au. In our tests it moved some heavy elements' by next to nothing, and Bi's in Bi₂Se₃ by over half.", "The line was fitted to shifts from −1.47 to +2.45 mm/s, so one outside that range may be further off."], "values": {"sites": {"Au": {"isomer_shift_mm_per_s": null, "quadrupole_splitting_mm_per_s": 0.96, "Vzz_1e21_V_per_m2": 8.44, "asymmetry": 0.65, "Vzz_axis": "at 48° to its shortest bond (to Mg)"}}}, "structure": {"cell": {"a": 5.595, "b": 10.982, "c": 4.344}, "sites": [["Mg", "2a", 0, 0, 0], ["Mg", "4g", 0.1002, 0.2621, 0], ["Mg", "4h", 0.1847, 0.6111, 0.5], ["Rh", "4h", 0.1708, 0.8624, 0.5], ["Au", "2c", 0, 0.5, 0]], "relaxed_in": "r²SCAN", "starting_structure": "a calculated one from the Alexandria database"}, "ground_state": {"method": "r²SCAN", "program": "dft", "energy_above_hull_meV_per_atom": 62, "magnetic_order": "none"}, "notes_on_the_results": {"notes": ["The parameters are for atoms at rest. Velocities are for the γ ray of 77.3 keV. The splitting has the sign of eQVzz, for the ground level's tabulated quadrupole moment Q of +547 mb (Stone, IAEA, INDC(NDS)-0833, 2021).", "At Au the isomer shift comes out as +5.12 mm/s.", "At Au, a coarser mesh of k-points changes the quadrupole splitting by 0.05 mm/s.", "By Löwdin's projections in the DFT code, Au's d orbitals hold 9.82 electrons, and dxy + dx²−y² − (dxz + dyz)/2 − dz² is 0.00, with z along the axis of Vzz. These counts move charge from anions to cations, so they compare only between sites with like neighbours, and to about 0.03 electron. A positive imbalance makes Vzz more positive, but uneven p orbitals, which aren't counted, often outweigh it.", "The isomer shift is against a source in Pt, from the density at the nucleus by a straight line that is fitted to the measured shifts of 12 sites. It misses those by nearly a fifth of their range, so the shift isn't given as a value."]}, "run_times": {"this_property": ["r²SCAN single point with electric field gradients (16 atoms, 704 k-points): 94 s on 4 vCPUs (Intel Xeon).", "r²SCAN single point with electric field gradients on a coarser k-mesh as a check (16 atoms, 360 k-points): 47 s on 4 vCPUs (Intel Xeon).", "r²SCAN single point (16 atoms, 360 k-points): 29 s on 16 vCPUs (Intel Xeon).", "Together these used 17 vCPU-minutes."]}}